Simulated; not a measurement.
{"formula": "Cu2ZrIn", "space_group": "P6_3/mmc", "property": "electric field gradients and quadrupole couplings", "method": {"name": "r²SCAN", "program": "dft", "known_error": "In our tests on 74 crystals, 83 quadrupole couplings of various elements lay typically 10% from the measured ones, and within 25% four times in five, though small ones can be far off."}, "notes": ["The gradients are for atoms at rest. Vzz is the tensor's principal value of largest size. A coupling is the size of eQVzz/h, for the isotope's tabulated quadrupole moment Q (Stone, IAEA, INDC(NDS)-0833, 2021).", "Spin–orbit coupling is left out, which can move the gradients at and beside In. In our tests it moved some heavy elements' by next to nothing, and Bi's in Bi₂Se₃ by over half."], "caution": "Some of these results are doubtful; see the notes after them.", "structure": {"cell": {"a": 4.382, "c": 8.028}, "sites": [["Cu", "4f", "1/3", "2/3", 0.5969], ["Zr", "2c", "1/3", "2/3", 0.25], ["In", "2a", 0, 0, 0]], "relaxed_in": "r²SCAN", "starting_structure": "a calculated one from the Alexandria database"}, "values": {"sites": {"Cu": {"Vzz_1e21_V_per_m2": -1.18, "asymmetry": 0.0, "Vzz_axis": "along c (towards a neighbouring Cu)", "isotope": "63Cu", "quadrupole_coupling_size_MHz": 6.25, "highest_NQR_line_MHz": 3.13}, "Zr": {"Vzz_1e21_V_per_m2": -1.67, "asymmetry": 0.0, "isotope": "91Zr", "quadrupole_coupling_size_MHz": 7.1, "highest_NQR_line_MHz": 2.13}, "In": {"Vzz_1e21_V_per_m2": 13.2, "asymmetry": 0.0, "isotope": "115In", "quadrupole_coupling_size_MHz": 247, "highest_NQR_line_MHz": 41.2}}}, "ground_state": {"method": "r²SCAN", "program": "dft", "energy_above_hull_meV_per_atom": 0, "magnetic_order": "none"}, "notes_on_the_results": {"notes": ["By Löwdin's projections, Cu's d orbitals hold 9.69 electrons, and dxy + dx²−y² − (dxz + dyz)/2 − dz² is +0.02, with z along the axis of Vzz. These counts move charge from anions to cations, so they compare only between sites with like neighbours, and to about 0.03 electron. A positive imbalance makes Vzz more positive, but uneven p orbitals, which aren't counted, often outweigh it.", "At Zr and In, a coarser mesh of k-points may change the gradient by up to a quarter, or by 0.04 × 10²¹ V/m² where it is small."]}, "run_times": {"this_property": ["r²SCAN single point with electric field gradients (8 atoms, 3,610 k-points): 9 s on 16 vCPUs (AMD EPYC).", "r²SCAN single point with electric field gradients (8 atoms, 1,800 k-points): 16 s on 4 vCPUs (AMD EPYC).", "r²SCAN single point (8 atoms, 726 k-points): 18 s on 4 vCPUs (AMD EPYC).", "Together these used 4.7 vCPU-minutes."]}}